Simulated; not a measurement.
{"formula": "LaAc5P6", "space_group": "C2/m", "property": "relaxed structure and formation energy", "method": {"name": "r²SCAN+rVV10", "program": "dft", "known_error": "On compounds with a large volume per atom in our tests, it missed measured formation enthalpies by 0.06 eV per atom and volumes by 1.7% on average."}, "notes": ["A learned potential took the relaxation's first steps, and DFT finished it. No distortion of lower symmetry was looked for, except any that an order of spins or orbitals brings, so the crystal may be unstable against one.", "The values with spin–orbit coupling rest on a further run, with no atom moved. All the others leave it out.", "The hull is built from a list of measured and predicted phases of these elements, in the same method. Most of those were relaxed by a learned potential and then loosely by DFT, which in a few left the potential's cell as it was.", "A label such as Ac1 counts that element's sites, in the structure's order.", "The formation energy is relative to double hcp La, fcc Ac and black P (measured enthalpies usually start from red P or else from white P, which lies higher).", "Our list of phases has no other structure of this formula, so none was compared.", "Actinium has no stable isotope, so this crystal is radioactive."], "caution": "Some of these results are doubtful; see the notes after them.", "structure": {"cell": {"a": 7.656, "b": 13.261, "c": 7.657, "beta": 109.48}, "sites": [["La", "2a", 0, 0, 0], ["Ac", "2d", 0, 0.5, 0.5], ["Ac", "4g", 0, 0.3335, 0], ["Ac", "4h", 0, 0.1668, 0.5], ["P", "4i", 0.2456, 0, 0.7532], ["P", "8j", 0.2462, 0.164, 0.2469]], "relaxed_in": "r²SCAN+rVV10", "before_relaxation": {"source": "a calculated one from the Alexandria database", "space_group": "C2/m", "cell": {"a": 7.658, "b": 13.265, "c": 7.659, "beta": 109.49}, "sites": [["La", "2a", 0, 0, 0], ["Ac", "2d", 0, 0.5, 0.5], ["Ac", "4g", 0, 0.3335, 0], ["Ac", "4h", 0, 0.1668, 0.5], ["P", "4i", 0.2455, 0, 0.7533], ["P", "8j", 0.2462, 0.1639, 0.2468]]}}, "values": {"formation_energy_eV_per_atom": -1.752, "energy_above_hull_meV_per_atom": 6, "cohesive_energy_eV_per_atom": 5.48, "band_gap_eV": 0.29, "gap_is_direct": false, "least_direct_gap_eV": 0.41, "density_g_per_cm3": 6.62, "volume_Å3_per_atom": 30.54, "magnetic_order": "none", "formation_energy_with_spin_orbit_eV_per_atom": -1.751, "band_gap_with_spin_orbit_eV": 0.21, "least_direct_gap_with_spin_orbit_eV": 0.21, "dimensions_of_bonding": 3, "is_polar": false, "nearest_neighbours_Å": {"La–P": 3.08, "Ac–P": 3.12}, "neighbours": {"La": "6 P at 3.08 Å [LaP₆ octahedron]", "Ac1": "6 P (4 at 3.12 and 2 at 3.17 Å) [AcP₆ octahedron]", "Ac2": "6 P at 3.13 Å [AcP₆ octahedron]", "Ac3": "6 P (4 at 3.12 and 2 at 3.17 Å) [AcP₆ octahedron]", "P1": "1 La at 3.08 Å and 5 Ac (2 at 3.12, 2 at 3.13 and 1 at 3.17 Å)", "P2": "1 La at 3.08 Å and 5 Ac (2 at 3.12, 2 at 3.13 and 1 at 3.17 Å)"}, "lowest_mixture_of_other_formulas": [{"formula": "AcP", "space_group": "Fm-3m", "share_of_atoms": 0.833, "formation_energy_eV_per_atom": -1.746, "structure_is_by_analogy": true}, {"formula": "LaP", "space_group": "Fm-3m", "share_of_atoms": 0.167, "formation_energy_eV_per_atom": -1.819, "structure_is_from": "the Materials Project"}], "energy_above_that_mixture_meV_per_atom": 6}, "notes_on_the_results": {"notes": ["With a gap as narrow as this crystal's, r²SCAN+rVV10 can put the wrong valley lowest, as it does in Ge.", "Through its 6 P, La shares edges with 12 Ac, and corners with 6 Ac. Through their 6 P, Ac1 and Ac3 each share edges with 2 La and 10 Ac, and corners with 2 La and 4 Ac (Ac–P–Ac 178°). Through its 6 P, Ac2 shares edges with 3 La and 9 Ac, and corners with 6 Ac (Ac–P–Ac 178°).", "No moments survive from a start with parallel spins.", "The band gap is indirect, from Γ to the zone-boundary point k = (0, 1, 0). The least direct gap lies at the zone-boundary point k = (0, 1, 0). Here k is in the reciprocal axes of the conventional cell.", "Spin–orbit coupling changes the gap by at most a third, and on average narrows the direct gaps by under a third of the least one, so the bands are taken not to be inverted by it.", "In r²SCAN+rVV10, a gap as narrow as this crystal's is often half the real one, or less."]}, "run_times": {"relaxation_and_ground_state": ["The learned potential PET-MAD, first guess at the structure, which DFT may not use (12 atoms): 13 s on 4 vCPUs (AMD EPYC).", "r²SCAN+rVV10 single point, 4 runs (12 atoms): from 12 s (36 k-points, light settings) to 44 s (3×3×3 k-mesh, spin-polarised) on 4 vCPUs (AMD EPYC), summing to 97 s.", "r²SCAN+rVV10 single point, 2 runs (12 atoms): 9 s (5×5×5 k-mesh) and 15 s (160 k-points) on 16 vCPUs (AMD EPYC).", "r²SCAN+rVV10 relaxation (12 atoms, 60 k-points, 8 steps): 1.8 min on 16 vCPUs (Intel Xeon).", "r²SCAN+rVV10 single point with band energies, 4 runs (12 atoms, 4×4×4 k-mesh): from 16 s (bands at 95 k-points) to 21 s (bands at 17 k-points) on 16 vCPUs, summing to 72 s.", "r²SCAN+rVV10+SOC single point with band energies, 2 runs (12 atoms, 36 k-points): 84 s (bands at 8 k-points) and 22 min (with a search for the band edges over many further k-points) on 16 vCPUs (Intel Xeon).", "Together these used 7.3 vCPU-hours."]}}